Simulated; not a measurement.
{"formula": "BaCuPaS4", "space_group": "P2_1/m", "property": "electric field gradients and quadrupole couplings", "method": {"name": "r²SCAN", "program": "dft", "known_error": "In our tests on 74 crystals, 83 quadrupole couplings of various elements lay typically 10% from the measured ones, and within 25% four times in five, though small ones can be far off."}, "notes": ["The gradients are for atoms at rest. Vzz is the tensor's principal value of largest size. A coupling is the size of eQVzz/h, for the isotope's tabulated quadrupole moment Q (Stone, IAEA, INDC(NDS)-0833, 2021). A site's number counts its element's sites in the structure's order. The gradients are calculated with harder PAW data than usual, which can change the gradients at elements other than Pa by about a tenth.", "Spin–orbit coupling is left out, which can move the gradients at and beside Pa. In our tests it moved some heavy elements' by next to nothing, and Bi's in Bi₂Se₃ by over half.", "The remaining notes are on the crystal's structure and ground state.", "Few compounds of Pa have been made, so a missing competing phase is likelier than usual.", "r²SCAN puts Cu's and Ag's filled d levels too high, so such a compound's gap is typically 0.6 to 1.1 eV too narrow, and can close.", "With spin–orbit coupling a gap in r²SCAN is usually too narrow, so it needn't be nearer the real one than the gap without."], "structure": {"cell": {"a": 6.252, "b": 6.472, "c": 8.526, "beta": 109.34}, "sites": [["Ba", "2e", 0.2457, 0.25, 0.0565], ["Cu", "2e", 0.7782, 0.25, 0.6736], ["Pa", "2e", 0.2347, 0.25, 0.5582], ["S", "2e", 0.5411, 0.25, 0.4122], ["S", "2e", 0.5802, 0.25, 0.8516], ["S", "4f", 0.0296, 0.5142, 0.709]], "relaxed_in": "r²SCAN", "starting_structure": "a calculated one from the Alexandria database"}, "values": {"sites": {"Ba": {"Vzz_1e21_V_per_m2": -9.45, "asymmetry": 0.14, "isotope": "137Ba", "quadrupole_coupling_size_MHz": 53.9, "highest_NQR_line_MHz": 27.1}, "Cu": {"Vzz_1e21_V_per_m2": 1.12, "asymmetry": 0.09, "isotope": "63Cu", "quadrupole_coupling_size_MHz": 5.94, "highest_NQR_line_MHz": 2.97}, "Pa": {"Vzz_1e21_V_per_m2": 43.0, "asymmetry": 0.79, "Vzz_axis": "along b"}, "S1": {"Vzz_1e21_V_per_m2": -4.07, "asymmetry": 0.33, "isotope": "33S", "quadrupole_coupling_size_MHz": 6.83, "highest_NQR_line_MHz": 3.48}, "S2": {"Vzz_1e21_V_per_m2": 3.75, "asymmetry": 0.14, "isotope": "33S", "quadrupole_coupling_size_MHz": 6.29, "highest_NQR_line_MHz": 3.16}, "S3": {"Vzz_1e21_V_per_m2": 2.21, "asymmetry": 0.53, "isotope": "33S", "quadrupole_coupling_size_MHz": 3.71, "highest_NQR_line_MHz": 1.94}}}, "ground_state": {"method": "r²SCAN", "program": "dft", "energy_above_hull_meV_per_atom": 0, "magnetic_order": "none"}, "run_times": {"this_property": ["r²SCAN single point with electric field gradients (14 atoms, 120 k-points, 800 eV cutoff): 4.3 min on 4 vCPUs (Intel Xeon)."]}}